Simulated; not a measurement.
{"fragment": "SiCl2F", "formula": "SiCl2F", "face": "CoSi₂(111)", "about": "Part of a network of reactions for the thermal atomic layer deposition of CoSi2 on itself. The slab was cut from the crystal at rev-vdW-DF2's lattice (a = 5.349 Å), and is 10.7 Å thick, with its lowest 50% of atoms held and Si outermost. In rev-vdW-DF2 it had the lowest surface energy of 18 endings of 9 low-index faces that aren't polar, each in its smallest cell, at chemical potentials midway between those of the film's equilibria with its two neighbouring solids. In rev-vdW-DF2's tests of this slab with Cl, CO and an adatom, a finer k-mesh than the energies' moved an energy of adsorption by up to 0.02 eV (1.6%), a wider cell (where the site was the same) by 0.01 eV (1.2%), and more held layers by 0.09 eV (7.5%), where the percentages are of those energies' mean size.", "method": "Plane-wave PAW DFT. rev-vdW-DF2 made the structures and vibrations, from starts that learned potentials proposed, and r²SCAN+rVV10, optB88-vdW and RPBE are single points on those structures. optB88-vdW is close kin to rev-vdW-DF2, so their agreement shows little, and RPBE has no dispersion, so it binds large fragments too weakly. A star marks what is adsorbed. Each fragment is alone in its cell on a clean face, where a film that grows is crowded and rough. Energies are electronic, with no zero-point energy unless they say so. The slab is Co36Si72, with its lowest 54 atoms held, in a cell of 1.12 nm² by 27.5 Å, with a dipole correction. Its k-mesh is 2×2 shifted for structures and 3×3 shifted for energies, which are extrapolated from a Gaussian smearing of 0.2 eV. Each energy had a search for lower electronic states. rev-vdW-DF2's also tested for a magnet, and the other methods have spin only where it found one. Free molecules and solids were relaxed in rev-vdW-DF2 too, in cells and meshes of their own, and each method has one cutoff for them and the slab. Atoms count as bonded within 1.22 times the sum of their covalent radii plus 0.1 Å, and hollows of different stacking aren't told apart. Wavenumbers are with the slab held still, so by the reduced mass the stretch of a bond to one of its atoms is too low, by up to about half where that atom is much the lighter.", "search": "The learned potential PET-MAD relaxed 56 starts, which were made by docking it at random sites. It then tried 32 changes to the lowest. Another learned potential relaxed 96 more starts. DFT relaxed 4 of the proposed structures.", "known_errors": ["Against 9 binding energies of H, O and small molecules on Ru, Rh and Ir, derived from measurements, the mean absolute error was 0.33 eV (29% of the mean size) in rev-vdW-DF2, 0.49 (43%) in r²SCAN+rVV10, 0.33 (29%) in optB88-vdW and 0.29 (25%) in RPBE. In rev-vdW-DF2, all of them were too strong. RPBE's error is mostly that of NH₃ and two alkanes, which it binds too weakly or not at all. In rev-vdW-DF2, 7 differences between them of over 0.2 eV (0.61 on average) were 25% off, and 100% had the right sign. So rev-vdW-DF2 missed our pass mark (0.2 eV and 25%, with differences under 50% off and 85% right in sign). Trends between faces are barely tested. No measured case had a halogen, a precursor or a large ligand, or was on Mo or a compound.", "A random 75 early fragments were searched again, about three times as hard and from another seed. In rev-vdW-DF2 that found a state over 0.1 eV lower (3% of a mean formation energy) in 6 of them, by at most 0.8 eV. The larger ones among them had had about 50 to 65 starts on PET-MAD, where later ones have 112."], "first_starts_that_became_something_else_on_PET-MAD": {"SiF* + 2 Cl*": 2, "SiClF* + Cl*": 1, "SiCl* + Cl* + F*": 1}, "formation_energy_eV": {"reaction": "HF(g) + SiH4(g) + 2 HCl(g) → SiCl2F* + 3.5 H2(g)", "rev-vdW-DF2": -3.88, "r²SCAN+rVV10": -4.15, "optB88-vdW": -3.97, "RPBE": -2.82, "range": "1.33 eV, 36% of their mean size (0.27 eV without RPBE)", "signs": "agree"}, "in_rev-vdW-DF2": {"bonded": "Si to 1 Co and 2 Si", "bonds_to_the_slab_Å": {"Si2–Co(s)": [2.29], "Si2–Si(s)": [2.92, 2.92]}, "own_bonds_Å": {"F1–Si2": 1.62, "Si2–Cl3": 2.09, "Si2–Cl4": 2.09}, "bader_charge_e": -0.19, "bader_charges_e": {"F1": -0.86, "Si2": 2.14, "Cl3": -0.73, "Cl4": -0.73}, "work_function_eV": {"clean": 5.15, "with_it": 5.71}, "d_band_centre_of_the_bonded_atoms_when_clean_eV": -1.26, "largest_move_of_a_slab_atom_Å": 0.26, "wavenumbers_cm-1": "26 46 55 118 123 170 184 236 307 472 493 799", "poses_and_their_eV_above_it_on_the_structures_mesh": [["Si to 1 Co and 2 Si", 0.0], ["Si to 1 Si", 0.39]], "structure_Å": "F1 0.00 0.00 2.49; Si2 1.30 -0.74 1.86; Cl3 1.25 -2.60 2.83; Cl4 2.87 0.24 2.83; Co(s) 1.35 -0.77 -0.42; Si(s) -0.61 -1.90 -0.02; Si(s) 1.35 1.48 -0.02"}, "run_times": ["a search for a fragment's poses with the learned potential PET-MAD (112 atoms): 362 s on 16 vCPUs (AMD EPYC).", "relaxations with a learned potential, and not DFT (112 atoms): 11 s on one shared H100.", "rev-vdW-DF2 relaxation of a slab, 5 runs (108 to 112 atoms): 32 to 159 s each on 16 vCPUs (AMD EPYC, Intel Xeon).", "rev-vdW-DF2 single point on a slab, with a search for lower electronic states, 3 runs (108 to 112 atoms): 19 to 470 s each on 16 vCPUs (AMD EPYC, Intel Xeon).", "r²SCAN+rVV10 single point on a slab, with a search for lower electronic states, 2 runs (108 to 112 atoms): 115 to 389 s each on 16 vCPUs (AMD EPYC, Intel Xeon).", "optB88-vdW single point on a slab, with a search for lower electronic states, 2 runs (108 to 112 atoms): 45 to 50 s each on 16 vCPUs (AMD EPYC).", "RPBE single point on a slab, with a search for lower electronic states, 2 runs (108 to 112 atoms): 34 to 129 s each on 16 vCPUs (AMD EPYC, Intel Xeon).", "rev-vdW-DF2 force constants of an adsorbate by finite differences in the DFT code (112 atoms): 376 s on 16 vCPUs (AMD EPYC)."]}